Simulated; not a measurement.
{"formula": "V3Ge", "space_group": "Pm-3n", "property": "relaxed structure and ground state", "method": {"name": "optB86b-vdW", "program": "VASP 6.6.1", "in_general": "The crystal is relaxed with density functional theory in VASP, a plane-wave PAW code, using optB86b-vdW, a nonlocal van der Waals functional, with spin. DFT starts from a learned potential's guess (PET-MAD or PET-OMat) where that lies near the starting structure, and from the starting structure too where the guess goes far. A few collinear magnetic orders are tried wherever a moment survives, and the relaxation keeps the starting symmetry unless such an order lowers it. All this is at 0 K, for perfectly ordered crystals, without zero-point energy, spin–orbit coupling or a Hubbard U. VASP gives the energies, forces and stresses, and our own optimiser moves the atoms and the cell, with the stress corrected for the finite cutoff."}, "structure": {"cell": {"a": 4.727}, "sites": [["V", "6c", 0.25, 0, 0.5], ["Ge", "2a", 0, 0, 0]], "relaxed_in": "optB86b-vdW", "starting_structure": "a measured one from the Crystallography Open Database", "before_relaxation": {"space_group": "Pm-3n", "cell": {"a": 4.775}, "sites": [["V", "6c", 0.25, 0, 0.5], ["Ge", "2a", 0, 0, 0]]}}, "values": {"volume_Å3_per_atom": 13.2, "density_g_per_cm3": 7.09, "formation_energy_eV_per_atom": -0.353, "band_gap_eV": 0.0, "magnetic_order": "none"}, "measured": ["Measured at an unlisted temperature: a = 4.775 Å (Soviet Physics - Solid State (New York) 20, 2090, 1978; COD 1538974). The relaxed volume is 3.0% smaller."], "notes_on_the_results": {"notes": ["Relaxed V₃Ge: space group Pm-3n, 8 atoms in the primitive cell, 13.20 Å³ per atom, 7.09 g/cm³", "Neighbours: V has 10 V (2 at 2.36 and 8 at 2.89 Å) and 4 Ge at 2.64 Å. Ge has 12 V at 2.64 Å [icosahedron].", "Formation energy: −0.353 eV per atom, from bcc V (space group Im-3m) and Ge (space group Fd-3m).", "Magnetism: no moments. No lower state came from starting with parallel or opposed spins. The first, coarse run had moments, which died in the relaxation.", "Band gap (optB86b-vdW): none, so it is a metal. The density of states at the Fermi level, averaged over about 0.1 eV, is 1.86 per eV per atom."]}, "run_times": {"this_calculation": ["VASP, optB86b-vdW single point, 8 runs (8 atoms): from 47 s (256 k-points, light settings) to 2.2 min (256 k-points, spin-polarised, light settings) on 16 vCPUs, summing to 9.8 min.", "VASP, optB86b-vdW single point, 3 runs (16 atoms, 128 k-points, spin-polarised, light settings): 2.1 to 5.9 min each on 32 vCPUs, summing to 13 min.", "The learned potential PET-OMat, finite-difference Hessian to precondition DFT's relaxation, 2 runs (8 atoms): 9 s each on 4 vCPUs (AMD EPYC).", "VASP, optB86b-vdW relaxation, 2 runs (8 atoms, 256 k-points, spin-polarised, 3 steps): 3.2 min each on 16 vCPUs (AMD EPYC).", "VASP, optB86b-vdW single point with band energies (8 atoms, 500 k-points, bands at 72 k-points): 1.7 min on 16 vCPUs (Intel Xeon).", "Together these used 12 vCPU-hours."]}}